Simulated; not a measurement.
{"what": "The passage of one Ni atom through monolayer 1H-WS₂ with no defect.", "series": ["Metals through monolayer 1H-WS₂ with no defect (the metal changes)", "Ni through openings in monolayer 1H-WS₂ (the opening changes)", "Ni through sheets with no defect (the sheet changes)"], "method": "Plane-wave PAW DFT in our DFT code, with a smooth cutoff about 480 eV, Gaussian smearing of 0.01 eV, a dipole correction and a search for lower electronic states at each minimum and top. Structures, and every value that names no other method, are from r²SCAN+rVV10 on Γ alone, at its own lattice constant. The values of HSE06+rVV10, rev-vdW-DF2, RPBE are single points at those structures, and not their own minima or saddles. HSE06's rVV10 has our DFT code's own fitted damping. RPBE has no dispersion. Each value under energies includes the change that r²SCAN+rVV10 gave on a Γ-centred 3×3 k-mesh. The periodic cell is neutral, with one guest, and the sheet free-standing, with no substrate, metal film or field. Energies are static, with no zero-point or thermal terms, and with collinear spin and no spin–orbit coupling.", "search": "The learned potential PET-MAD-S 1.6 proposed the structures: it dropped the atom on up to ten spots of each face (or of one, where they're alike) and put it at 16 random places in the sheet, all within 2.4 Å of the cell's middle, and relaxed 11 ways through, of which 2 had their minima relaxed in DFT. The minima and tops given here were then relaxed in r²SCAN+rVV10, with every atom free and the cell fixed, the tops by a climbing elastic band. The atom was also dropped on any of the usual sites that those lacked in r²SCAN+rVV10 itself. The path is the lowest over all those hops, which may be joined through copies by symmetry. Hops that looked far lower than the highest weren't climbed. No path was tried on which the atom stays behind in place of one of the sheet's, so a lower route may exist.", "lab_check": "The barriers are unchecked, as we found no measured one for a metal's passage through a known opening. Against related measurements, mostly on supported sheets or bulk crystals, r²SCAN+rVV10 missed two of our marks. Taking a top under the free atom's energy plus 0.3 eV as passable, it gave 4 of 5 reported outcomes (3 of them inferred with DFT's help), but not the only one that was blocked, Au at bilayer silica. For K on graphene it gave a binding 46% (0.46 eV) stronger, and a height just over 7% lower, than those on graphite, against marks of 25% and 7%. It met our marks on 6 bond lengths in graphene's holes (1.2% off on average; 4 are EXAFS fits of N-doped carbon powders) and on adatoms' sites and magnetism (5 of 6 right, but not Co's site).", "known_errors": "The search can miss a lower path or minimum. A second one, with other random starts and twice the effort, moved 5 of 58 random cases' barriers by over 0.1 eV: one down by 0.4 eV (53%), and four up by 8 to 14%. Another learned potential led DFT to a barrier over 0.1 eV lower in 2 of 27 (by 4 to 5%), and to such a deeper minimum in 1 of 28 (by 7% of its binding). Cells about twice as large moved 10 barriers by 0.05 eV on average (1.5% of their mean, but 45% of the smallest), and their binding energies by up to 7%, though the cases that depend most on the k-mesh weren't among them. In 4 cases VASP, on the same structures, differed by up to 0.02 eV in the barrier (at most 8%) and up to 0.13 eV in the binding energy (29% of that one).", "definitions": "A minimum counts if the guest has pulled none of the sheet's atoms from its place, or else only where no other was found. A landing is the lowest such one that an atom dropped from that side relaxed into, which can lie within the sheet, or at which the proposed paths stopped at over 2.1 Å from the middle on that side, if the way from there has the same top. A barrier is the path's top over that landing, so it leaves out the energy to get away again afterwards. The binding energy is the free atom's and the empty sheet's, less that of the deepest minimum that counts, which needn't lie on the path. A height is over the sheet's middle plane, as that lies about the atom. The solid metal is fcc Ni.", "empty_sheet": {"cell": "W27S54", "unstrained_lattice_constant_A": 3.17, "faces_are_alike": true, "widest_straight_channel_radius_to_the_nuclei_A": 1.83, "cell_moment_muB": {"r²SCAN+rVV10": 0.0, "HSE06+rVV10": 0.0, "rev-vdW-DF2": 0.0, "RPBE": 0.0}, "highest_filled_and_lowest_empty_level_from_the_upper_vacuum_eV": {"r²SCAN+rVV10": [-5.95, -3.98], "HSE06+rVV10": [-6.19, -3.83]}}, "free_atom_moment_muB": {"r²SCAN+rVV10": 2.0, "HSE06+rVV10": 2.0, "rev-vdW-DF2": 2.0, "RPBE": 2.0}, "energies": {"barrier_from_above_eV": {"r²SCAN+rVV10": 3.83, "HSE06+rVV10": 3.84, "rev-vdW-DF2": 3.88, "RPBE": 4.21}, "binding_energy_eV": {"r²SCAN+rVV10": 2.99, "HSE06+rVV10": 2.08, "rev-vdW-DF2": 3.16, "RPBE": 2.37}, "top_over_the_free_atom_eV": {"r²SCAN+rVV10": 0.83, "HSE06+rVV10": 1.76, "rev-vdW-DF2": 0.71, "RPBE": 1.84}, "deepest_minimum_over_the_solid_metal_eV": {"r²SCAN+rVV10": 1.85}, "top_over_the_solid_metal_eV": {"r²SCAN+rVV10": 5.68}}, "agreement": {"barrier_from_above": "The 4 functionals span 0.38 eV (10% of r²SCAN+rVV10's value), and agree on the sign.", "binding_energy": "The 4 functionals span 1.08 eV (36% of r²SCAN+rVV10's value), and agree on the sign.", "top_over_the_free_atom": "The 4 functionals span 1.13 eV (136% of r²SCAN+rVV10's value), and agree on the sign."}, "rates": {"about": "log₁₀ of the passages a second of an atom at the upper landing, by Arrhenius's law with an assumed, and not calculated, attempt frequency of 10¹³ per second. It leaves out getting away on the far side, and the atom's leaving by easier ways.", "at_100_C": {"r²SCAN+rVV10": -38.7, "HSE06+rVV10": -38.9, "rev-vdW-DF2": -39.4, "RPBE": -43.9, "spread_in_decades": 5.1}, "at_400_C": {"r²SCAN+rVV10": -15.7, "HSE06+rVV10": -15.7, "rev-vdW-DF2": -16.0, "RPBE": -18.5, "spread_in_decades": 2.8}}, "landing_from_above": {"height_A": 2.5, "nearest_neighbours_A": {"S": [2.1, 2.1, 2.1], "W": [2.52]}, "guest_hirshfeld_moment_muB": 0.0, "guest_bader_charge_e": 0.38, "largest_move_of_a_sheet_atom_A": 0.09, "cell_moment_muB": {"r²SCAN+rVV10": 0.0, "HSE06+rVV10": 0.0, "rev-vdW-DF2": 0.0, "RPBE": 0.0}, "highest_filled_and_lowest_empty_level_from_the_upper_vacuum_eV": {"r²SCAN+rVV10": [-5.57, -3.83], "HSE06+rVV10": [-5.93, -3.7]}}, "top_of_the_path": {"height_A": -0.0, "nearest_neighbours_A": {"W": [2.19, 2.19, 2.19], "S": [2.41, 2.41, 2.41, 2.41, 2.41, 2.41]}, "guest_hirshfeld_moment_muB": 0.0, "guest_bader_charge_e": 0.12, "largest_move_of_a_sheet_atom_A": 0.36, "cell_moment_muB": {"r²SCAN+rVV10": 0.0, "HSE06+rVV10": 0.0, "rev-vdW-DF2": 0.0, "RPBE": 0.0}, "highest_filled_and_lowest_empty_level_from_the_upper_vacuum_eV": {"r²SCAN+rVV10": [-5.14, -4.32], "HSE06+rVV10": [-5.42, -4.15]}, "energy_of_bending_the_sheet_alone_eV": 3.36}, "path": {"about": "From above to below, in r²SCAN+rVV10, without the finer mesh. Energies count from the landing from above, and the images' include the smearing's entropy.", "steps": [{"minimum_eV": 0.0, "height_A": 2.5, "nearest_neighbours_A": {"S": [2.1, 2.1, 2.1], "W": [2.52]}}, {"hop": "not climbed, as it looked far lower than the highest"}, {"minimum_eV": 0.49, "height_A": 2.11, "nearest_neighbours_A": {"S": [2.05, 2.05, 2.05], "W": [2.8, 2.8, 2.8]}}, {"hop": "climbed", "top_eV": 3.85, "images_height_A": [2.11, 1.42, 0.76, -0.0, -0.62, -1.02, -1.68, -2.11], "images_eV": [0.49, 1.21, 2.05, 3.85, 2.33, 1.67, 0.83, 0.49], "images_cell_moment_muB": [0, 0, 0, 0, 0, 0, 0, 0]}, {"minimum_eV": 0.49, "height_A": -2.11, "nearest_neighbours_A": {"S": [2.05, 2.05, 2.05], "W": [2.79, 2.79, 2.79]}}, {"hop": "not climbed, as it looked far lower than the highest"}, {"minimum_eV": 0.0, "height_A": -2.5, "nearest_neighbours_A": {"S": [2.1, 2.1, 2.1], "W": [2.52]}}], "higher_paths_tops_eV": [5.23]}, "structures": {"about": "Cartesian positions in Å, from r²SCAN+rVV10, of the guest and of 24 of the sheet's atoms about its way.", "cell": [[14.265, 8.236, 0.0], [-14.265, 8.236, 0.0], [0.0, 0.0, 17.0]], "empty": ["W 3.17 1.83 0.00", "S -3.17 3.66 1.56", "S -3.17 3.66 -1.56", "W 0.00 1.83 0.00", "S 1.59 0.92 1.56", "S 1.59 0.92 -1.56", "W -1.58 4.58 0.00", "S 0.00 3.66 1.56", "S 0.00 3.66 -1.56", "W 1.59 4.58 0.00", "S 3.17 3.66 1.56", "S 3.17 3.66 -1.56", "W -1.58 -0.92 0.00", "S 0.00 -1.83 1.56", "S 0.00 -1.83 -1.56", "W 1.59 -0.92 0.00", "W -4.76 -0.92 0.00", "S -3.17 -1.83 1.56", "S -3.17 -1.83 -1.56", "S -4.76 0.92 1.56", "S -4.76 0.92 -1.56", "W -3.17 1.83 0.00", "S -1.58 0.92 1.56", "S -1.58 0.92 -1.56"], "landing_from_above": ["Ni 0.00 1.83 2.52", "W 3.18 1.84 0.01", "S -3.17 3.66 1.57", "S -3.17 3.66 -1.56", "W 0.00 1.83 0.00", "S 1.64 0.88 1.62", "S 1.58 0.92 -1.55", "W -1.59 4.58 0.01", "S 0.00 3.73 1.62", "S 0.00 3.66 -1.55", "W 1.59 4.58 0.01", "S 3.18 3.66 1.57", "S 3.17 3.66 -1.56", "W -1.58 -0.93 0.01", "S 0.00 -1.84 1.57", "S 0.00 -1.83 -1.56", "W 1.58 -0.93 0.01", "W -4.76 -0.92 0.00", "S -3.18 -1.84 1.56", "S -3.17 -1.83 -1.57", "S -4.77 0.91 1.56", "S -4.75 0.92 -1.57", "W -3.18 1.84 0.01", "S -1.64 0.88 1.62", "S -1.58 0.92 -1.55"], "top_of_the_path": ["Ni -1.59 2.75 0.00", "W 3.24 1.79 0.00", "S -3.20 3.68 1.52", "S -3.20 3.68 -1.52", "W 0.31 1.65 0.00", "S 1.75 0.82 1.64", "S 1.75 0.82 -1.64", "W -1.59 4.94 0.00", "S 0.03 3.68 1.52", "S 0.03 3.68 -1.52", "W 1.62 4.60 0.00", "S 3.18 3.65 1.56", "S 3.18 3.65 -1.56", "W -1.58 -0.96 0.00", "S 0.02 -1.84 1.56", "S 0.02 -1.84 -1.56", "W 1.66 -0.95 0.00", "W -4.83 -0.95 0.00", "S -3.19 -1.84 1.56", "S -3.19 -1.84 -1.56", "S -4.92 0.82 1.64", "S -4.92 0.82 -1.64", "W -3.48 1.65 0.00", "S -1.58 0.88 1.52", "S -1.58 0.88 -1.52"]}, "run_times": ["relaxation with r²SCAN+rVV10 in our DFT code (3 atoms): 5 s on 8 vCPUs (AMD EPYC).", "starting structures, relaxed by the learned potential PET-MAD-S 1.6 (81 atoms): 47 s on 4 vCPUs (AMD EPYC).", "r²SCAN+rVV10 relaxations in our DFT code, with searches for lower electronic states, 10 runs (81 to 82 atoms): 54 to 569 s each on 16 vCPUs (AMD EPYC).", "a search for resting places and paths, by the learned potential PET-MAD-S 1.6 (82 atoms): 844 s on 8 vCPUs (Intel Xeon).", "r²SCAN+rVV10 climbing elastic band in our DFT code, with a search for lower electronic states at its top, 2 runs (82 atoms): 283 to 668 s each on 16 vCPUs (AMD EPYC).", "single points in our DFT code, with searches for lower electronic states, by r²SCAN+rVV10, rev-vdW-DF2, RPBE, 4 runs (1 to 82 atoms): 107 to 498 s each on 16 vCPUs (AMD EPYC).", "HSE06+rVV10 single point in our DFT code, started from r²SCAN+rVV10's, with searches for lower electronic states, 4 runs (1 to 82 atoms): 30 to 41 s each on one H200.", "single points in our DFT code, with searches for lower electronic states, by r²SCAN+rVV10 (81 atoms): 104 s on 16 vCPUs (AMD EPYC).", "r²SCAN+rVV10 relaxation of the solid metal in our DFT code (1 atoms): 8 s on 8 vCPUs (AMD EPYC)."]}